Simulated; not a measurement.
{"formula": "MgCuAs", "space_group": "Pnma", "property": "band gap under pressure", "method": {"name": "r²SCAN, from cells of slightly less and more volume with the shape and atoms relaxed, at 0 K", "program": "dft", "known_error": "In our tests of r²SCAN on nine mostly stiff crystals without moments, the gap's dE/d ln V was on average 1.0 eV from the measured one and its dE/dP 7 meV per GPa, though a soft crystal's error per GPa can be many times that."}, "caution": "Some of these results are doubtful; see the notes after them.", "structure": {"cell": {"a": 13.443, "b": 3.956, "c": 7.347}, "sites": [["Mg", "4c", 0.1071, 0.25, 0.0575], ["Mg", "4c", 0.358, 0.25, 0.1725], ["Cu", "4c", 0.0665, 0.25, 0.4298], ["Cu", "4c", 0.3154, 0.25, 0.8012], ["As", "4c", 0.2532, 0.25, 0.4795], ["As", "4c", 0.5004, 0.25, 0.7491]], "relaxed_in": "r²SCAN", "starting_structure": "a measured one from the Crystallography Open Database"}, "values": {"gap_slope_with_pressure_meV_per_GPa": null, "gap_slope_with_log_volume_eV": null, "least_direct_gap_slope_with_log_volume_eV": -4.75, "hydrostatic_bulk_modulus_GPa": 86.9}, "ground_state": {"method": "r²SCAN", "program": "dft", "energy_above_hull_meV_per_atom": 18, "band_gap_eV": 0.25, "magnetic_order": "none"}, "notes_on_the_results": {"notes": ["With 1% less and more volume (steps of 0.01 in ln V), and the shape and atoms relaxed, the pressure changes by +0.89 and −0.85 GPa, which is a bulk modulus of 86.9 GPa. Each 1% of volume changes a by 0.35%, b by 0.36% and c by 0.29%.", "The r²SCAN gap changes by +35 meV when squeezed and by −47 meV when stretched. Those make no single slope, as the bottom of the conduction bands moves to another k-point when squeezed. The squeezed side alone gives a dE/d ln V of −3.45 eV and the stretched side −4.73, and neither counts as a result.", "The least direct gap changes by +48 meV when squeezed and by −47 meV when stretched, so its dE/d ln V is −4.75 eV and its dE/dP is 54.7 meV per GPa.", "The remaining notes are on the crystal's structure and ground state.", "In r²SCAN, a gap as narrow as this crystal's is often half the real one, or less."]}, "run_times": {"this_property": ["r²SCAN relaxation in a fixed cell, 6 runs (24 atoms, 112 k-points): from 13 s (1 step) to 36 s (4 steps) on 16 vCPUs (AMD EPYC), summing to 2.8 min.", "r²SCAN single point with band energies, 3 runs (24 atoms, 64 k-points, bands at 96 k-points): 25 to 27 s each on 16 vCPUs (AMD EPYC), summing to 77 s.", "Together these used 65 vCPU-minutes."]}}